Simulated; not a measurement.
{"formula": "Fe2CoNi3", "space_group": "Cmmm", "property": "orbital make-up of the electronic states", "method": {"name": "r²SCAN, with Löwdin's projections of the states", "program": "our DFT code", "known_error": "In our tests on 61 crystals, our DFT code and VASP agreed within 0.05 eV on a centre and 1 point on a share nine times in ten, but another choice of orbitals often changes a share by 10 to 60% of itself, and typically moves a centre by 0.1 eV, or by 0.3 for an early metal's d and 0.7 for a metal's p."}, "notes": ["Our DFT code projects the states on free atoms' orbitals, made orthogonal by Löwdin's method, and our own script averages over energy, so counts and shares are approximate.", "A shell's centre is the mean energy of the middle 80% of its filled states, over all its element's atoms, and its marks are the means around their 10% and 90% points. Its count includes its share of the bonds, so a formally empty shell has one too.", "Energies are from the Fermi level, and states are counted down to −12 eV. A shell may have gaps between its marks, so its centre is a mean and needn't be a level. Weight in a distant band can pull a mark far out, and the centre too.", "Densities of states are of both spins, and are converged to about 5%, except beside narrow peaks and in dips. Those at the Fermi level are averaged over about 0.1 eV, so beside a steep edge they take in its tail.", "The rest of the states lies in shells that aren't named, such as most elements' outer s, or in no orbital, as between the atoms. Most metals' empty p shells aren't projected on, so their neighbours' counts and shares take in part of that weight.", "The remaining notes are on the crystal's structure and ground state.", "r²SCAN puts the magnetic metals Cr, Fe and Co too low in energy beside many of their compounds, so one that has been made can seem unstable, most of all where that element is among its competing phases.", "r²SCAN can give a metal moments that are too large, or that the real one lacks, and can choose the wrong order."], "structure": {"cell": {"a": 3.5, "b": 10.615, "c": 3.556}, "sites": [["Fe", "4i", 0, 0.3384, 0], ["Co", "2a", 0, 0, 0], ["Ni", "2c", 0.5, 0, 0.5], ["Ni", "4j", 0, 0.166, 0.5]], "relaxed_in": "r²SCAN", "starting_structure": "a calculated one from the Alexandria database"}, "values": {"filled_shells": {"Fe 3d": {"electrons_per_atom": 6.6, "centre_eV": -3.36, "lower_mark_eV": -5.3, "upper_mark_eV": -1.2}, "Co 3d": {"electrons_per_atom": 7.8, "centre_eV": -2.78, "lower_mark_eV": -4.9, "upper_mark_eV": -0.9}, "Ni 3d": {"electrons_per_atom": 8.8, "centre_eV": -2.46, "lower_mark_eV": -4.4, "upper_mark_eV": -1.1}}, "states_at_the_fermi_level_per_eV_per_atom": 0.49, "mean_states_per_eV_per_atom_in_ranges_from_the_fermi_level": {"−1.5 to 0 eV": 1.14, "−0.3 to 0 eV": 0.46, "0 to 0.3 eV": 0.61, "0 to 1.5 eV": 0.93}, "shares_at_the_fermi_level_percent": {"Ni 3d": 33, "Fe 3d": 33, "Co 3d": 15, "the rest": 19}, "states_at_the_fermi_level_per_eV_per_atom_of_its_element": {"Fe 3d": 0.48, "Co 3d": 0.45, "Ni 3d": 0.33}}, "ground_state": {"method": "r²SCAN", "program": "our DFT code", "energy_above_hull_meV_per_atom": 53, "magnetic_order": "ferromagnetic"}, "notes_on_the_results": {"notes": ["Within 1.5 eV of the Fermi level the density of states, per eV and atom and averaged over about 0.1 eV, is highest (3.27) at the lower end of that range. Within 1.5 eV of the Fermi level it is lowest (0.44) at −0.10 eV."]}, "run_times": {"this_property": ["Our DFT code, r²SCAN single point with density of states (6 atoms, 1,210 k-points, 7,200-point k-mesh for the density of states, spin-polarised): 58 s on 16 vCPUs (AMD EPYC)."]}}